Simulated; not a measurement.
{"material": "amorphous Ho₀.₈Mg₀.₂O₁.₄ on InGaP₂", "family": "amorphous insulators on silicon, germanium and other cubic channels", "design": {"channel": "InGaP2", "host": "Ho", "guest": "Mg", "share": 0.2, "nitrogen": 0}, "what": "one periodic stack of amorphous Ho₀.₈Mg₀.₂O₁.₄ and InGaP₂(001), with two interfaces", "formula": "Ga24Ho44In24Mg11O89P40", "method": "A stack is periodic, with two abrupt interfaces on InGaP₂(001), and has no native oxide, interlayer, hydrogen or fixed charge. Both of the channel's faces end in Ga and In. The insulator has just enough extra anions to take the electrons of the faces' cut bonds. The channel is an unstrained, ordered cell of eight atoms, and not a random alloy. The insulator was melted and quenched between the faces by the learned potential PET-MAD, with every mass set to 25 u, under restraints that keep the channel whole, its back bonds free of anions, the anions apart and the film unpolarised. Then r²SCAN relaxed it for up to about eight steps at one k-point, with the channel's inner planes held, and lined up the two sides by the potentials at their atoms. The insulator's edges are medians over 6 cells of the glass alone, which PET-MAD quenched and r²SCAN relaxed. They are from PBE0 with 1/ε∞ of exact exchange, in one snapshot of PET-MAD's zero-point and 300 K vibrations. The channel's edges are HSE06's at r²SCAN's lattice, with the valence edge raised as spin–orbit coupling raises r²SCAN's. The code is our DFT code, but for the channel's lattice and spin–orbit shift and the glass's ε∞, which are VASP's.", "check_against_measurements": {"summary": "This method failed its check, against internal photoemission from one group on 12 channels and photoemission from seven groups on silicon. Between channels, a change in the insulator's conduction edge over the channel's valence edge was 0.68 eV off (root mean square), where 0.5 was allowed and predicting no change gives 0.70. A change of insulator was 0.69 eV off for electrons, against 0.64, and 0.87 for holes, against 0.92. Without silica, both were about twice as far off as predicting no change. Against internal photoemission, the conduction edges of insulators other than silica lay 0.5 eV too low on silicon, on average, and 0.5 eV too high on germanium. Barriers for holes were 0.7 eV too high on average, and Al₂O₃'s and HfO₂'s on silicon 0.9 to 2.3 eV too high. Nine of the alloy channels weren't compared, SiGe among them. The channel's gap, which the barrier for electrons subtracts, is unchecked, as are the density, the permittivity and the bonds.", "properties": {}}, "known_limit": "Where our DFT code holds a lanthanide's 4f shell in the core, it uses pslibrary's PAW files with an added f projector. That projector was set by agreement with VASP, so a repeat in VASP isn't wholly independent.", "caveats": ["The potential feels no long-range field, and it sets where the ions near the interface end up, and so the interface's dipole. Melting eight pairs again in r²SCAN moved their mean barriers by up to 0.7 eV, and the standard errors leave that out.", "A stack has a gap if r²SCAN gives it over 0.3 eV at its one k-point. The others are averaged in, and the mean is unsound if they are the majority.", "The learned potential treated Ho as Y. DFT has Ho with its 4f shell in the core, so the edges leave out any 4f levels.", "By our own rule, a cell is partly crystallised if its cations' strongest Bragg peak is over half a perfect crystal's. Glassy ones have 0.15 to 0.4 of it, and some lie between.", "The hybrid's gaps of these glasses can miss those of real films by about 2 eV either way. Silica's is 9.9 eV against a measured 8.9 (Afanas'ev and Stesmans, 2000)."], "this_stack": {"electron_barrier_ev": 1.314, "hole_barrier_ev": 2.483, "r2scan_gap_at_one_k_point_ev": 1.956}, "mean_of_all_stacks": {"electron_barrier_ev": 1.529, "hole_barrier_ev": 2.268, "percent_with_a_gap": 100.0}, "partly_crystallised": false, "strongest_bragg_peak_of_the_cations": 0.326, "mean_atom_of_the_channel_faces": {"bonds_to_insulator_anions": 2.188, "bonds_to_insulator_cations": 0.062, "bonds_along_the_face": 0.0, "share_with_under_four_bonds": 0.0}, "largest_force_left_ev_angstrom": 0.089, "quench_ps": 13.8, "structure_from_learned_potential": {"lattice_angstrom": [[11.355, 0.0, 0.0], [0.0, 11.355, 0.0], [0.0, 0.0, 33.085]], "sites_fractional": [["Ga", 0.9925, 0.9963, 0.4137], ["In", 0.2158, 0.2133, 0.4311], ["Ga", 0.9923, 0.497, 0.4247], ["In", 0.2123, 0.7163, 0.4315], ["Ga", 0.5018, 0.0181, 0.4283], ["In", 0.7957, 0.2756, 0.4423], ["Ga", 0.4917, 0.5133, 0.4253], ["In", 0.7716, 0.7803, 0.4465], ["P", 0.1122, 0.3664, 0.387], ["P", 0.3801, 0.1317, 0.3858], ["P", 0.1175, 0.8619, 0.3836], ["P", 0.374, 0.6321, 0.3843], ["P", 0.6241, 0.3742, 0.3939], ["P", 0.8736, 0.138, 0.3837], ["P", 0.618, 0.8722, 0.3925], ["P", 0.8775, 0.6385, 0.3901], ["Ga", 0.9974, 0.2492, 0.3418], ["In", 0.2532, 0.9991, 0.3429], ["Ga", 0.9939, 0.7438, 0.3425], ["In", 0.247, 0.4951, 0.3432], ["Ga", 0.5047, 0.2549, 0.3456], ["In", 0.7427, 0.997, 0.3446], ["Ga", 0.5017, 0.7551, 0.3448], ["In", 0.7494, 0.5024, 0.3463], ["P", 0.1144, 0.125, 0.3003], ["P", 0.3856, 0.375, 0.3003], ["P", 0.1144, 0.625, 0.3003], ["P", 0.3856, 0.875, 0.3003], ["P", 0.6144, 0.125, 0.3003], ["P", 0.8856, 0.375, 0.3003], ["P", 0.6144, 0.625, 0.3003], ["P", 0.8856, 0.875, 0.3003], ["Ga", 0.0, 0.0, 0.2574], ["In", 0.25, 0.25, 0.2574], ["Ga", 0.0, 0.5, 0.2574], ["In", 0.25, 0.75, 0.2574], ["Ga", 0.5, 0.0, 0.2574], ["In", 0.75, 0.25, 0.2574], ["Ga", 0.5, 0.5, 0.2574], ["In", 0.75, 0.75, 0.2574], ["P", 0.1144, 0.375, 0.2145], ["P", 0.3856, 0.125, 0.2145], ["P", 0.1144, 0.875, 0.2145], ["P", 0.3856, 0.625, 0.2145], ["P", 0.6144, 0.375, 0.2145], ["P", 0.8856, 0.125, 0.2145], ["P", 0.6144, 0.875, 0.2145], ["P", 0.8856, 0.625, 0.2145], ["Ga", 0.0, 0.25, 0.1716], ["In", 0.25, 0.0, 0.1716], ["Ga", 0.0, 0.75, 0.1716], ["In", 0.25, 0.5, 0.1716], ["Ga", 0.5, 0.25, 0.1716], ["In", 0.75, 0.0, 0.1716], ["Ga", 0.5, 0.75, 0.1716], ["In", 0.75, 0.5, 0.1716], ["P", 0.1144, 0.125, 0.1287], ["P", 0.3856, 0.375, 0.1287], ["P", 0.1144, 0.625, 0.1287], ["P", 0.3856, 0.875, 0.1287], ["P", 0.6144, 0.125, 0.1287], ["P", 0.8856, 0.375, 0.1287], ["P", 0.6144, 0.625, 0.1287], ["P", 0.8856, 0.875, 0.1287], ["Ga", 0.0066, 0.9911, 0.0858], ["In", 0.26, 0.2419, 0.0851], ["Ga", 0.0076, 0.4935, 0.0883], ["In", 0.2551, 0.7461, 0.0832], ["Ga", 0.4957, 0.0023, 0.0846], ["In", 0.7514, 0.2485, 0.0863], ["Ga", 0.5007, 0.5028, 0.0834], ["In", 0.7556, 0.7433, 0.0854], ["P", 0.121, 0.3697, 0.0444], ["P", 0.3792, 0.1175, 0.0376], ["P", 0.1296, 0.8849, 0.0402], ["P", 0.3775, 0.6105, 0.036], ["P", 0.6318, 0.3837, 0.0405], ["P", 0.8821, 0.1105, 0.0446], ["P", 0.6197, 0.8751, 0.0449], ["P", 0.8992, 0.6115, 0.0443], ["Ga", 0.0114, 0.2272, 0.0084], ["In", 0.2352, 0.0025, 0.9797], ["Ga", 0.0299, 0.7328, 0.0071], ["In", 0.2095, 0.4864, 0.9863], ["Ga", 0.515, 0.2461, 0.0053], ["In", 0.7314, 0.0196, 0.9988], ["Ga", 0.4874, 0.7684, 0.0052], ["In", 0.8162, 0.4546, 0.9981], ["Ho", 0.8908, 0.7619, 0.8273], ["O", 0.8352, 0.669, 0.7561], ["O", 0.7499, 0.5422, 0.9475], ["O", 0.9679, 0.7391, 0.5467], ["Mg", 0.5642, 0.0746, 0.7231], ["Ho", 0.529, 0.4154, 0.5811], ["O", 0.7143, 0.8569, 0.8065], ["O", 0.1942, 0.8753, 0.9319], ["Ho", 0.9712, 0.0372, 0.5005], ["O", 0.9019, 0.5647, 0.826], ["Ho", 0.5228, 0.8768, 0.8271], ["O", 0.2543, 0.5463, 0.8025], ["Ho", 0.5542, 0.5026, 0.9421], ["O", 0.0214, 0.8794, 0.8666], ["O", 0.1565, 0.5748, 0.5502], ["O", 0.3378, 0.3624, 0.8561], ["O", 0.7253, 0.1721, 0.7249], ["O", 0.0741, 0.1301, 0.8707], ["O", 0.492, 0.1201, 0.5395], ["O", 0.7925, 0.8881, 0.717], ["Ho", 0.2527, 0.4917, 0.6017], ["Ho", 0.3715, 0.2653, 0.9113], ["Ho", 0.6303, 0.5644, 0.6654], ["Ho", 0.8475, 0.5138, 0.8857], ["Mg", 0.873, 0.2751, 0.7185], ["O", 0.8199, 0.1632, 0.4906], ["O", 0.0963, 0.1445, 0.9697], ["O", 0.2908, 0.7015, 0.4886], ["O", 0.9016, 0.4196, 0.4632], ["O", 0.3219, 0.8022, 0.6501], ["O", 0.3335, 0.0733, 0.6372], ["O", 0.6049, 0.1375, 0.9776], ["O", 0.3995, 0.5598, 0.9047], ["O", 0.2432, 0.1742, 0.782], ["O", 0.4497, 0.5576, 0.6203], ["Ho", 0.4369, 0.7925, 0.7012], ["O", 0.8354, 0.716, 0.8889], ["O", 0.8326, 0.5806, 0.6633], ["Ho", 0.0889, 0.4491, 0.6879], ["O", 0.6605, 0.8703, 0.4945], ["Ho", 0.475, 0.2784, 0.4911], ["O", 0.7917, 0.6557, 0.4975], ["O", 0.6154, 0.0671, 0.6586], ["O", 0.4668, 0.7004, 0.8129], ["O", 0.3654, 0.8492, 0.5516], ["O", 0.2237, 0.7063, 0.8731], ["Ho", 0.6744, 0.7626, 0.7504], ["O", 0.5523, 0.6932, 0.9591], ["O", 0.6045, 0.3964, 0.5203], ["Mg", 0.1872, 0.7165, 0.6862], ["O", 0.538, 0.9091, 0.7383], ["Ho", 0.9265, 0.2942, 0.8133], ["O", 0.551, 0.6208, 0.4622], ["O", 0.6982, 0.9364, 0.9442], ["O", 0.5795, 0.132, 0.4596], ["O", 0.9603, 0.9476, 0.7845], ["O", 0.1835, 0.341, 0.6348], ["Ho", 0.3724, 0.5341, 0.746], ["O", 0.4812, 0.8639, 0.8894], ["O", 0.2943, 0.2, 0.4874], ["Mg", 0.384, 0.0959, 0.7976], ["O", 0.6784, 0.4124, 0.6245], ["Ho", 0.1682, 0.7813, 0.5474], ["O", 0.9272, 0.7816, 0.9671], ["O", 0.409, 0.938, 0.4665], ["O", 0.7359, 0.3316, 0.8082], ["Mg", 0.6473, 0.5587, 0.5059], ["O", 0.8203, 0.1168, 0.8332], ["Ho", 0.1778, 0.9667, 0.647], ["Ho", 0.6052, 0.3056, 0.7625], ["Ho", 0.4734, 0.7569, 0.5997], ["O", 0.0291, 0.5467, 0.9024], ["O", 0.8422, 0.974, 0.5454], ["Ho", 0.9742, 0.8006, 0.7362], ["O", 0.5506, 0.1152, 0.7857], ["O", 0.9248, 0.3259, 0.9728], ["O", 0.3168, 0.0834, 0.9244], ["Ho", 0.48, 0.7746, 0.4962], ["Mg", 0.8471, 0.4348, 0.6273], ["O", 0.0944, 0.3879, 0.8261], ["Ho", 0.4734, 0.5111, 0.8429], ["Ho", 0.1983, 0.5049, 0.8754], ["O", 0.9062, 0.9138, 0.454], ["O", 0.5315, 0.1612, 0.8886], ["O", 0.3566, 0.4199, 0.548], ["O", 0.5807, 0.675, 0.5487], ["Mg", 0.0565, 0.2128, 0.6423], ["O", 0.2972, 0.7124, 0.736], ["O", 0.2016, 0.3783, 0.9314], ["O", 0.4043, 0.8799, 0.9742], ["Mg", 0.8377, 0.528, 0.722], ["Ho", 0.0473, 0.5451, 0.784], ["Ho", 0.1994, 0.9842, 0.8783], ["O", 0.1374, 0.5911, 0.6436], ["O", 0.6058, 0.9087, 0.5901], ["Ho", 0.3611, 0.7493, 0.9224], ["Ho", 0.0368, 0.2653, 0.9183], ["Ho", 0.2664, 0.5099, 0.4984], ["O", 0.1532, 0.1478, 0.6897], ["O", 0.1417, 0.6524, 0.9731], ["Ho", 0.3213, 0.2442, 0.6732], ["O", 0.1198, 0.893, 0.7064], ["O", 0.1357, 0.9628, 0.5277], ["Ho", 0.6373, 0.2618, 0.6668], ["Ho", 0.715, 0.902, 0.6521], ["O", 0.0302, 0.0639, 0.6181], ["O", 0.1005, 0.575, 0.46], ["O", 0.6176, 0.439, 0.8814], ["O", 0.4888, 0.2323, 0.7091], ["Ho", 0.0479, 0.7421, 0.9148], ["O", 0.0862, 0.0906, 0.4479], ["Mg", 0.2508, 0.3359, 0.805], ["O", 0.0989, 0.8253, 0.6077], ["O", 0.4589, 0.3438, 0.9634], ["Ho", 0.4935, 0.0741, 0.6054], ["O", 0.0593, 0.6256, 0.7178], ["O", 0.0668, 0.7348, 0.7938], ["O", 0.8447, 0.8216, 0.6138], ["O", 0.8752, 0.3174, 0.8817], ["O", 0.3274, 0.9425, 0.8216], ["O", 0.9333, 0.3215, 0.663], ["O", 0.4849, 0.2664, 0.623], ["Ho", 0.109, 0.0756, 0.748], ["Ho", 0.6925, 0.2461, 0.8652], ["O", 0.4655, 0.415, 0.7859], ["Ho", 0.9705, 0.6705, 0.6155], ["O", 0.9534, 0.4142, 0.7441], ["Ho", 0.7595, 0.7943, 0.5497], ["Ho", 0.2578, 0.7454, 0.8066], ["Ho", 0.3176, 0.0264, 0.5152], ["Mg", 0.9632, 0.9334, 0.5894], ["Mg", 0.9576, 0.0239, 0.8453], ["Ho", 0.7495, 0.7521, 0.9448], ["Ho", 0.6734, 0.0549, 0.5133], ["Ho", 0.955, 0.5644, 0.5194], ["O", 0.9488, 0.173, 0.7594], ["O", 0.6966, 0.4152, 0.7107], ["O", 0.3877, 0.4208, 0.4556], ["O", 0.5365, 0.6279, 0.7215], ["O", 0.5911, 0.7577, 0.6569], ["O", 0.2609, 0.4102, 0.7143], ["Ho", 0.792, 0.0394, 0.7721], ["O", 0.9106, 0.5149, 0.5803], ["Ho", 0.5179, 0.0116, 0.932]]}, "structure_after_r2scan": {"lattice_angstrom": [[11.355, 0.0, 0.0], [0.0, 11.355, 0.0], [0.0, 0.0, 33.085]], "sites_fractional": [["Ga", 0.9894, 0.997, 0.4139], ["In", 0.2128, 0.2116, 0.4319], ["Ga", 0.9895, 0.4963, 0.426], ["In", 0.21, 0.7141, 0.4323], ["Ga", 0.4978, 0.0199, 0.4293], ["In", 0.7921, 0.2766, 0.4432], ["Ga", 0.4877, 0.5151, 0.427], ["In", 0.7657, 0.7807, 0.4468], ["P", 0.1098, 0.3662, 0.3879], ["P", 0.3777, 0.1333, 0.386], ["P", 0.1157, 0.8619, 0.3844], ["P", 0.3717, 0.6332, 0.3847], ["P", 0.6218, 0.3757, 0.395], ["P", 0.8712, 0.1399, 0.3839], ["P", 0.6148, 0.8735, 0.393], ["P", 0.8768, 0.6399, 0.3908], ["Ga", 0.997, 0.249, 0.342], ["In", 0.2524, 0.9983, 0.3433], ["Ga", 0.9937, 0.7436, 0.3426], ["In", 0.2459, 0.494, 0.3437], ["Ga", 0.5043, 0.2553, 0.3458], ["In", 0.7419, 0.9963, 0.3449], ["Ga", 0.5008, 0.7549, 0.345], ["In", 0.7489, 0.5021, 0.3469], ["P", 0.1144, 0.125, 0.3003], ["P", 0.3856, 0.375, 0.3003], ["P", 0.1144, 0.625, 0.3003], ["P", 0.3856, 0.875, 0.3003], ["P", 0.6144, 0.125, 0.3003], ["P", 0.8856, 0.375, 0.3003], ["P", 0.6144, 0.625, 0.3003], ["P", 0.8856, 0.875, 0.3003], ["Ga", 0.0, 0.0, 0.2574], ["In", 0.25, 0.25, 0.2574], ["Ga", 0.0, 0.5, 0.2574], ["In", 0.25, 0.75, 0.2574], ["Ga", 0.5, 0.0, 0.2574], ["In", 0.75, 0.25, 0.2574], ["Ga", 0.5, 0.5, 0.2574], ["In", 0.75, 0.75, 0.2574], ["P", 0.1144, 0.375, 0.2145], ["P", 0.3856, 0.125, 0.2145], ["P", 0.1144, 0.875, 0.2145], ["P", 0.3856, 0.625, 0.2145], ["P", 0.6144, 0.375, 0.2145], ["P", 0.8856, 0.125, 0.2145], ["P", 0.6144, 0.875, 0.2145], ["P", 0.8856, 0.625, 0.2145], ["Ga", 0.0, 0.25, 0.1716], ["In", 0.25, 0.0, 0.1716], ["Ga", 0.0, 0.75, 0.1716], ["In", 0.25, 0.5, 0.1716], ["Ga", 0.5, 0.25, 0.1716], ["In", 0.75, 0.0, 0.1716], ["Ga", 0.5, 0.75, 0.1716], ["In", 0.75, 0.5, 0.1716], ["P", 0.1144, 0.125, 0.1287], ["P", 0.3856, 0.375, 0.1287], ["P", 0.1144, 0.625, 0.1287], ["P", 0.3856, 0.875, 0.1287], ["P", 0.6144, 0.125, 0.1287], ["P", 0.8856, 0.375, 0.1287], ["P", 0.6144, 0.625, 0.1287], ["P", 0.8856, 0.875, 0.1287], ["Ga", 0.0052, 0.9929, 0.0852], ["In", 0.2571, 0.2445, 0.0847], ["Ga", 0.0065, 0.4946, 0.0873], ["In", 0.2532, 0.748, 0.0825], ["Ga", 0.4945, 0.0037, 0.0842], ["In", 0.7512, 0.2488, 0.0858], ["Ga", 0.5001, 0.504, 0.0829], ["In", 0.7555, 0.7437, 0.085], ["P", 0.1203, 0.3734, 0.0429], ["P", 0.3774, 0.1205, 0.0371], ["P", 0.1284, 0.8881, 0.0392], ["P", 0.3768, 0.613, 0.0351], ["P", 0.6327, 0.3858, 0.0404], ["P", 0.8819, 0.113, 0.0433], ["P", 0.6187, 0.8764, 0.0446], ["P", 0.8996, 0.6143, 0.0431], ["Ga", 0.0094, 0.2325, 0.0065], ["In", 0.2353, 0.0082, 0.9786], ["Ga", 0.0307, 0.7353, 0.0051], ["In", 0.2111, 0.4914, 0.9847], ["Ga", 0.5134, 0.2513, 0.0046], ["In", 0.7275, 0.0213, 0.9983], ["Ga", 0.4864, 0.7728, 0.0034], ["In", 0.814, 0.4585, 0.9965], ["Ho", 0.8863, 0.7657, 0.8259], ["O", 0.829, 0.6783, 0.757], ["O", 0.7481, 0.5476, 0.9459], ["O", 0.9634, 0.7428, 0.547], ["Mg", 0.5618, 0.0771, 0.7212], ["Ho", 0.5195, 0.4174, 0.582], ["O", 0.707, 0.8629, 0.8051], ["O", 0.1935, 0.8811, 0.9305], ["Ho", 0.9652, 0.0355, 0.4999], ["O", 0.9009, 0.5695, 0.8256], ["Ho", 0.5164, 0.8743, 0.8269], ["O", 0.2493, 0.5531, 0.8029], ["Ho", 0.5524, 0.508, 0.9404], ["O", 0.0226, 0.8839, 0.8648], ["O", 0.1516, 0.5804, 0.5512], ["O", 0.3354, 0.3667, 0.8555], ["O", 0.7208, 0.1766, 0.7239], ["O", 0.0781, 0.133, 0.8709], ["O", 0.4882, 0.123, 0.5401], ["O", 0.7853, 0.8933, 0.7161], ["Ho", 0.2481, 0.499, 0.6026], ["Ho", 0.3753, 0.2704, 0.9102], ["Ho", 0.625, 0.5662, 0.6661], ["Ho", 0.8532, 0.5205, 0.8859], ["Mg", 0.8658, 0.2831, 0.718], ["O", 0.8154, 0.162, 0.4908], ["O", 0.095, 0.1509, 0.9678], ["O", 0.2899, 0.7012, 0.4897], ["O", 0.8979, 0.4213, 0.4645], ["O", 0.3167, 0.8049, 0.6499], ["O", 0.3292, 0.0764, 0.6371], ["O", 0.5999, 0.1386, 0.9777], ["O", 0.3966, 0.5642, 0.9039], ["O", 0.237, 0.1712, 0.7806], ["O", 0.4423, 0.5616, 0.6198], ["Ho", 0.4312, 0.7898, 0.7009], ["O", 0.8344, 0.7215, 0.8876], ["O", 0.8232, 0.5874, 0.6627], ["Ho", 0.0855, 0.4536, 0.6877], ["O", 0.655, 0.8735, 0.4954], ["Ho", 0.4705, 0.2785, 0.4921], ["O", 0.7873, 0.6585, 0.4987], ["O", 0.6135, 0.0724, 0.6571], ["O", 0.4604, 0.701, 0.8138], ["O", 0.3596, 0.8507, 0.5521], ["O", 0.2223, 0.7119, 0.8725], ["Ho", 0.6701, 0.7725, 0.749], ["O", 0.5506, 0.6976, 0.9574], ["O", 0.5959, 0.3989, 0.5218], ["Mg", 0.1799, 0.7199, 0.6865], ["O", 0.5283, 0.9125, 0.736], ["Ho", 0.9199, 0.3029, 0.8118], ["O", 0.5473, 0.6252, 0.4632], ["O", 0.6944, 0.9381, 0.9434], ["O", 0.5747, 0.1347, 0.4607], ["O", 0.9535, 0.9516, 0.7832], ["O", 0.1801, 0.3467, 0.6346], ["Ho", 0.3666, 0.5375, 0.7471], ["O", 0.4743, 0.8705, 0.8887], ["O", 0.2917, 0.2, 0.4883], ["Mg", 0.381, 0.092, 0.7934], ["O", 0.6702, 0.4158, 0.6246], ["Ho", 0.1641, 0.7851, 0.5481], ["O", 0.9267, 0.7833, 0.9652], ["O", 0.4054, 0.9405, 0.4681], ["O", 0.7296, 0.3343, 0.8072], ["Mg", 0.6417, 0.5608, 0.5071], ["O", 0.8207, 0.1249, 0.8325], ["Ho", 0.1737, 0.9701, 0.6469], ["Ho", 0.5987, 0.3084, 0.7617], ["Ho", 0.4688, 0.761, 0.5999], ["O", 0.0307, 0.5552, 0.9016], ["O", 0.8361, 0.9756, 0.545], ["Ho", 0.968, 0.8058, 0.7362], ["O", 0.5472, 0.1207, 0.783], ["O", 0.9238, 0.331, 0.9705], ["O", 0.3183, 0.0898, 0.9228], ["Ho", 0.4756, 0.7769, 0.4974], ["Mg", 0.8398, 0.441, 0.6271], ["O", 0.0903, 0.3918, 0.8264], ["Ho", 0.4702, 0.5128, 0.8424], ["Ho", 0.1992, 0.5113, 0.8747], ["O", 0.9017, 0.9146, 0.454], ["O", 0.5338, 0.1677, 0.8892], ["O", 0.348, 0.4244, 0.5496], ["O", 0.5754, 0.6814, 0.5492], ["Mg", 0.0527, 0.2182, 0.6417], ["O", 0.2905, 0.7147, 0.7363], ["O", 0.2012, 0.3834, 0.9296], ["O", 0.4031, 0.8853, 0.9727], ["Mg", 0.8378, 0.538, 0.7216], ["Ho", 0.0455, 0.5496, 0.7841], ["Ho", 0.2019, 0.9884, 0.8773], ["O", 0.1287, 0.5946, 0.6439], ["O", 0.5987, 0.911, 0.5912], ["Ho", 0.3584, 0.7546, 0.9215], ["Ho", 0.0395, 0.2709, 0.9166], ["Ho", 0.2615, 0.5128, 0.4995], ["O", 0.1501, 0.1519, 0.6889], ["O", 0.1444, 0.6586, 0.9714], ["Ho", 0.3169, 0.2481, 0.6717], ["O", 0.1123, 0.8987, 0.7056], ["O", 0.1314, 0.963, 0.527], ["Ho", 0.6305, 0.2655, 0.6669], ["Ho", 0.7068, 0.9028, 0.6509], ["O", 0.0294, 0.0679, 0.6174], ["O", 0.0968, 0.5747, 0.4617], ["O", 0.6104, 0.4396, 0.881], ["O", 0.4833, 0.2368, 0.7078], ["Ho", 0.0483, 0.7495, 0.913], ["O", 0.0812, 0.0911, 0.4485], ["Mg", 0.2427, 0.3287, 0.8068], ["O", 0.0941, 0.8292, 0.6077], ["O", 0.459, 0.3504, 0.9626], ["Ho", 0.4885, 0.0782, 0.6056], ["O", 0.0479, 0.6292, 0.7174], ["O", 0.0618, 0.7389, 0.7927], ["O", 0.8385, 0.825, 0.6132], ["O", 0.8747, 0.3246, 0.8802], ["O", 0.327, 0.9422, 0.8196], ["O", 0.9309, 0.3292, 0.6629], ["O", 0.477, 0.2695, 0.6231], ["Ho", 0.1009, 0.0795, 0.7461], ["Ho", 0.693, 0.2545, 0.8649], ["O", 0.4631, 0.4199, 0.7854], ["Ho", 0.9654, 0.6754, 0.6147], ["O", 0.9487, 0.42, 0.7448], ["Ho", 0.7549, 0.7971, 0.5496], ["Ho", 0.2524, 0.7494, 0.8062], ["Ho", 0.3131, 0.0279, 0.5158], ["Mg", 0.9579, 0.9379, 0.5893], ["Mg", 0.9593, 0.0301, 0.8443], ["Ho", 0.7496, 0.7561, 0.9435], ["Ho", 0.6683, 0.0564, 0.5135], ["Ho", 0.9511, 0.57, 0.5195], ["O", 0.9436, 0.1783, 0.7586], ["O", 0.692, 0.4176, 0.7104], ["O", 0.3848, 0.4237, 0.458], ["O", 0.5293, 0.6305, 0.7215], ["O", 0.5854, 0.7589, 0.6569], ["O", 0.2578, 0.4187, 0.7127], ["Ho", 0.7881, 0.0473, 0.7721], ["O", 0.9042, 0.5217, 0.58], ["Ho", 0.516, 0.0164, 0.9309]]}, "definitions": "The barrier for holes is the channel's valence edge less the insulator's, and that for electrons is the insulator's conduction edge less the channel's. By our own rule, the glass's valence edge passes over one filled level for every 20 anions, which in oxides usually puts it 0.2 to 0.7 eV under the highest, and with nitrogen can put it further. Its conduction edge passes over up to as many empty levels that are spread over fewer than ten atoms.", "run_times": ["r²SCAN and HSE06 on the channel's crystal in our DFT code (8 atoms): 85 s on 16 vCPUs (Intel Xeon).", "melt, quench and vibrations of the glass with PET-MAD, 6 runs (96 atoms): 2,097 to 2,269 s each on 4 vCPUs (AMD EPYC).", "r²SCAN relaxation of the glass in our DFT code, 6 runs (96 atoms): 159 to 486 s each on 16 vCPUs (AMD EPYC, Intel Xeon).", "levels of the glass in our DFT code, once with HSE06 and twice with dielectric-dependent PBE0, 6 runs (96 atoms): 196 to 434 s each on 16 vCPUs (AMD EPYC, Intel Xeon).", "melt and quench of the insulator on the channel with PET-MAD, 10 runs (232 atoms): 921 to 1,256 s each on 16 vCPUs (AMD EPYC).", "r²SCAN relaxation of the stack in our DFT code, 10 runs (232 atoms): 219 to 548 s each on 16 vCPUs (AMD EPYC, Intel Xeon)."]}